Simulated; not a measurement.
{"material": "amorphous Si₀.₇Sc₀.₃O₁.₈₅ on 4H-SiC", "family": "amorphous insulators on GaN and silicon carbide", "design": {"channel": "4H-SiC", "host": "Si", "guest": "Sc", "share": 0.3, "nitrogen": 0}, "what": "one periodic stack of amorphous Si₀.₇Sc₀.₃O₁.₈₅ and 4H-SiC(0001), with two interfaces", "formula": "Sc12C120H24O86Si148", "method": "Quenched from the melt with the learned potential PET-MAD, and partly relaxed in r²SCAN with the channel's inner planes held. The barriers use this stack's line-up, HSE06 edges for the channel, and dielectric-dependent PBE0 edges for the vibrating glass. The channel is two mirrored halves, whose backs are capped with hydrogen and face each other across a gap.", "check_against_measurements": {"summary": "Barriers for holes were compared with 18 photoemission values from three groups, mostly of simple oxides on GaN. A change of insulator within one group's values was 0.63 eV off, against 1.03 eV for predicting no change, but among the metal oxides alone it was hardly better than predicting no change. Barriers for electrons failed the same check (1.6 eV off, no better than no change), and oxynitrides, the interface's own dipole and the other properties are unchecked.", "properties": {"barrier for holes": {"bar": "missed, with an error in a change of 0.63 eV, where 0.5 was allowed and predicting no change gives 1.03", "least_change_taken_as_resolved": "0.65 eV"}}, "failed": {"barrier for electrons": "an error in a change of 1.63 eV, against a bar of 0.50 and 1.60 for predicting no change"}}, "known_limit": "Against 12 measured cases on GaN and SiC, ten of this method's conduction edges were within about 0.8 eV, as often high as low. MgO's was about 3 eV too low, and that of an oxide of Al and Ti 1.5 eV too high. So a change in the barrier for electrons between insulators was no better than predicting none.", "caveats": ["By our own rule, a cell is partly crystallised if its cations' strongest Bragg peak is over half a perfect crystal's. Glassy ones have 0.15 to 0.4 of it, and some lie between.", "The hybrid's gaps of these glasses can miss those of real films by about 2 eV either way. Silica's is 9.9 eV against a measured 8.9 (Afanas'ev and Stesmans, 2000), and MgO's barriers on GaN are 2.3 eV for holes and 0.1 for electrons, against a measured 1.2 and 2.8 (Supardan and colleagues, 2019)."], "against_photoemission": "This very pair wasn't compared. In the check's SiO₂ on 4H-SiC, the insulator's conduction edge over the channel's valence edge is 0.13 eV above one group's measured value, and the barrier for holes is 0.88 eV above one group's measured value. This design may miss by another amount.", "quench_ps": 13.8, "partly_crystallised": false, "strongest_bragg_peak_of_the_cations": 0.201, "barriers_ev": {"electrons": 3.16, "holes": 1.957}, "r2scan_gap_at_one_k_point_ev": 1.239, "largest_force_left_ev_angstrom": 0.106, "structure_from_learned_potential": {"lattice_angstrom": [[9.228, 5.328, 0.0], [-9.228, 5.328, 0.0], [0.0, 0.0, 47.696]], "sites_fractional": [["Si", 0.0016, 0.5065, 0.5744], ["Si", 0.1662, 0.8363, 0.576], ["Si", 0.0029, 0.0059, 0.5739], ["Si", 0.169, 0.3374, 0.5729], ["Si", 0.3375, 0.6733, 0.5745], ["Si", 0.3341, 0.1682, 0.5741], ["Si", 0.4983, 0.5, 0.575], ["Si", 0.6723, 0.8396, 0.5758], ["Si", 0.5073, 0.0052, 0.5757], ["Si", 0.6704, 0.3382, 0.5742], ["Si", 0.8373, 0.6802, 0.577], ["Si", 0.8348, 0.1719, 0.5726], ["C", 0.1684, 0.6701, 0.562], ["C", 0.3363, 0.0017, 0.5629], ["C", 0.1687, 0.1699, 0.5605], ["C", 0.3357, 0.5051, 0.561], ["C", 0.5053, 0.838, 0.5619], ["C", 0.5026, 0.3357, 0.5616], ["C", 0.6669, 0.6695, 0.5633], ["C", 0.835, 0.005, 0.561], ["C", 0.669, 0.172, 0.5605], ["C", 0.8358, 0.5097, 0.5625], ["C", 0.0016, 0.8383, 0.5613], ["C", 0.0022, 0.3393, 0.5613], ["Si", 0.1667, 0.6671, 0.5221], ["Si", 0.3337, 0.0001, 0.5225], ["Si", 0.1668, 0.1666, 0.5214], ["Si", 0.3341, 0.5012, 0.5216], ["Si", 0.5013, 0.8341, 0.5221], ["Si", 0.5006, 0.3336, 0.5218], ["Si", 0.6667, 0.667, 0.5225], ["Si", 0.8331, 0.0005, 0.5216], ["Si", 0.6664, 0.1672, 0.5214], ["Si", 0.8338, 0.5026, 0.5222], ["Si", 0.0001, 0.8337, 0.522], ["Si", 0.0004, 0.3345, 0.5215], ["C", 0.1667, 0.5, 0.5087], ["C", 0.3333, 0.8333, 0.5087], ["C", 0.1667, 1.0, 0.5087], ["C", 0.3333, 0.3333, 0.5087], ["C", 0.5, 0.6667, 0.5087], ["C", 0.5, 0.1667, 0.5087], ["C", 0.6667, 0.5, 0.5087], ["C", 0.8333, 0.8333, 0.5087], ["C", 0.6667, 1.0, 0.5087], ["C", 0.8333, 0.3333, 0.5087], ["C", 0.0, 0.6667, 0.5087], ["C", 0.0, 0.1667, 0.5087], ["Si", 0.1667, 0.5, 0.469], ["Si", 0.3333, 0.8333, 0.469], ["Si", 0.1667, 1.0, 0.469], ["Si", 0.3333, 0.3333, 0.469], ["Si", 0.5, 0.6667, 0.469], ["Si", 0.5, 0.1667, 0.469], ["Si", 0.6667, 0.5, 0.469], ["Si", 0.8333, 0.8333, 0.469], ["Si", 0.6667, 1.0, 0.469], ["Si", 0.8333, 0.3333, 0.469], ["Si", 0.0, 0.6667, 0.469], ["Si", 0.0, 0.1667, 0.469], ["C", 0.1667, 0.6667, 0.4558], ["C", 0.3333, 0.0, 0.4558], ["C", 0.1667, 0.1667, 0.4558], ["C", 0.3333, 0.5, 0.4558], ["C", 0.5, 0.8333, 0.4558], ["C", 0.5, 0.3333, 0.4558], ["C", 0.6667, 0.6667, 0.4558], ["C", 0.8333, 0.0, 0.4558], ["C", 0.6667, 0.1667, 0.4558], ["C", 0.8333, 0.5, 0.4558], ["C", 0.0, 0.8333, 0.4558], ["C", 0.0, 0.3333, 0.4558], ["Si", 0.1667, 0.6667, 0.4162], ["Si", 0.3333, 0.0, 0.4162], ["Si", 0.1667, 0.1667, 0.4162], ["Si", 0.3333, 0.5, 0.4162], ["Si", 0.5, 0.8333, 0.4162], ["Si", 0.5, 0.3333, 0.4162], ["Si", 0.6667, 0.6667, 0.4162], ["Si", 0.8333, 0.0, 0.4162], ["Si", 0.6667, 0.1667, 0.4162], ["Si", 0.8333, 0.5, 0.4162], ["Si", 0.0, 0.8333, 0.4162], ["Si", 0.0, 0.3333, 0.4162], ["C", 1.0, 0.5, 0.4031], ["C", 0.1667, 0.8333, 0.4031], ["C", 0.0, 0.0, 0.4031], ["C", 0.1667, 0.3333, 0.4031], ["C", 0.3333, 0.6667, 0.4031], ["C", 0.3333, 0.1667, 0.4031], ["C", 0.5, 0.5, 0.4031], ["C", 0.6667, 0.8333, 0.4031], ["C", 0.5, 1.0, 0.4031], ["C", 0.6667, 0.3333, 0.4031], ["C", 0.8333, 0.6667, 0.4031], ["C", 0.8333, 0.1667, 0.4031], ["Si", 1.0, 0.5, 0.3634], ["Si", 0.1667, 0.8333, 0.3634], ["Si", 0.0, 0.0, 0.3634], ["Si", 0.1667, 0.3333, 0.3634], ["Si", 0.3333, 0.6667, 0.3634], ["Si", 0.3333, 0.1667, 0.3634], ["Si", 0.5, 0.5, 0.3634], ["Si", 0.6667, 0.8333, 0.3634], ["Si", 0.5, 1.0, 0.3634], ["Si", 0.6667, 0.3333, 0.3634], ["Si", 0.8333, 0.6667, 0.3634], ["Si", 0.8333, 0.1667, 0.3634], ["C", 0.1667, 0.6667, 0.3502], ["C", 0.3333, 0.0, 0.3502], ["C", 0.1667, 0.1667, 0.3502], ["C", 0.3333, 0.5, 0.3502], ["C", 0.5, 0.8333, 0.3502], ["C", 0.5, 0.3333, 0.3502], ["C", 0.6667, 0.6667, 0.3502], ["C", 0.8333, 0.0, 0.3502], ["C", 0.6667, 0.1667, 0.3502], ["C", 0.8333, 0.5, 0.3502], ["C", 0.0, 0.8333, 0.3502], ["C", 0.0, 0.3333, 0.3502], ["H", 0.1667, 0.6667, 0.3277], ["H", 0.3333, 0.0, 0.3277], ["H", 0.1667, 0.1667, 0.3277], ["H", 0.3333, 0.5, 0.3277], ["H", 0.5, 0.8333, 0.3277], ["H", 0.5, 0.3333, 0.3277], ["H", 0.6667, 0.6667, 0.3277], ["H", 0.8333, 0.0, 0.3277], ["H", 0.6667, 0.1667, 0.3277], ["H", 0.8333, 0.5, 0.3277], ["H", 0.0, 0.8333, 0.3277], ["H", 0.0, 0.3333, 0.3277], ["Si", 0.9965, 0.4999, 0.0028], ["Si", 0.1653, 0.8287, 0.9997], ["Si", 0.0076, 0.0058, 0.0], ["Si", 0.1609, 0.341, 1.0], ["Si", 0.3319, 0.67, 0.9995], ["Si", 0.3321, 0.1695, 0.0082], ["Si", 0.4963, 0.4994, 0.9988], ["Si", 0.6645, 0.8339, 0.9994], ["Si", 0.4975, 0.0129, 0.998], ["Si", 0.6691, 0.3381, 0.9992], ["Si", 0.828, 0.6702, 0.9992], ["Si", 0.8326, 0.1691, 0.0012], ["C", 0.1661, 0.6668, 0.0141], ["C", 0.3275, 0.9992, 0.0137], ["C", 0.1674, 0.1754, 0.0137], ["C", 0.3323, 0.503, 0.0122], ["C", 0.4994, 0.8411, 0.0111], ["C", 0.5007, 0.3352, 0.0134], ["C", 0.662, 0.6667, 0.0131], ["C", 0.835, 0.0006, 0.0121], ["C", 0.666, 0.1704, 0.0129], ["C", 0.8312, 0.5058, 0.0132], ["C", 0.9997, 0.8341, 0.012], ["C", 0.9968, 0.3337, 0.0155], ["Si", 0.1667, 0.6666, 0.0532], ["Si", 0.3324, 0.9989, 0.0536], ["Si", 0.1661, 0.1684, 0.0538], ["Si", 0.3332, 0.5011, 0.0524], ["Si", 0.5002, 0.8351, 0.0519], ["Si", 0.501, 0.3344, 0.0535], ["Si", 0.6657, 0.6666, 0.0526], ["Si", 0.8334, 0.9996, 0.0524], ["Si", 0.6667, 0.1673, 0.0526], ["Si", 0.8328, 0.5012, 0.0528], ["Si", 0.9994, 0.8326, 0.0524], ["Si", 0.9996, 0.3334, 0.0538], ["C", 0.1667, 0.5, 0.0659], ["C", 0.3333, 0.8333, 0.0659], ["C", 0.1667, 1.0, 0.0659], ["C", 0.3333, 0.3333, 0.0659], ["C", 0.5, 0.6667, 0.0659], ["C", 0.5, 0.1667, 0.0659], ["C", 0.6667, 0.5, 0.0659], ["C", 0.8333, 0.8333, 0.0659], ["C", 0.6667, 1.0, 0.0659], ["C", 0.8333, 0.3333, 0.0659], ["C", 0.0, 0.6667, 0.0659], ["C", 0.0, 0.1667, 0.0659], ["Si", 0.1667, 0.5, 0.1056], ["Si", 0.3333, 0.8333, 0.1056], ["Si", 0.1667, 1.0, 0.1056], ["Si", 0.3333, 0.3333, 0.1056], ["Si", 0.5, 0.6667, 0.1056], ["Si", 0.5, 0.1667, 0.1056], ["Si", 0.6667, 0.5, 0.1056], ["Si", 0.8333, 0.8333, 0.1056], ["Si", 0.6667, 1.0, 0.1056], ["Si", 0.8333, 0.3333, 0.1056], ["Si", 0.0, 0.6667, 0.1056], ["Si", 0.0, 0.1667, 0.1056], ["C", 0.1667, 0.6667, 0.1188], ["C", 0.3333, 0.0, 0.1188], ["C", 0.1667, 0.1667, 0.1188], ["C", 0.3333, 0.5, 0.1188], ["C", 0.5, 0.8333, 0.1188], ["C", 0.5, 0.3333, 0.1188], ["C", 0.6667, 0.6667, 0.1188], ["C", 0.8333, 0.0, 0.1188], ["C", 0.6667, 0.1667, 0.1188], ["C", 0.8333, 0.5, 0.1188], ["C", 0.0, 0.8333, 0.1188], ["C", 0.0, 0.3333, 0.1188], ["Si", 0.1667, 0.6667, 0.1584], ["Si", 0.3333, 0.0, 0.1584], ["Si", 0.1667, 0.1667, 0.1584], ["Si", 0.3333, 0.5, 0.1584], ["Si", 0.5, 0.8333, 0.1584], ["Si", 0.5, 0.3333, 0.1584], ["Si", 0.6667, 0.6667, 0.1584], ["Si", 0.8333, 0.0, 0.1584], ["Si", 0.6667, 0.1667, 0.1584], ["Si", 0.8333, 0.5, 0.1584], ["Si", 0.0, 0.8333, 0.1584], ["Si", 0.0, 0.3333, 0.1584], ["C", 1.0, 0.5, 0.1715], ["C", 0.1667, 0.8333, 0.1715], ["C", 0.0, 0.0, 0.1715], ["C", 0.1667, 0.3333, 0.1715], ["C", 0.3333, 0.6667, 0.1715], ["C", 0.3333, 0.1667, 0.1715], ["C", 0.5, 0.5, 0.1715], ["C", 0.6667, 0.8333, 0.1715], ["C", 0.5, 1.0, 0.1715], ["C", 0.6667, 0.3333, 0.1715], ["C", 0.8333, 0.6667, 0.1715], ["C", 0.8333, 0.1667, 0.1715], ["Si", 1.0, 0.5, 0.2112], ["Si", 0.1667, 0.8333, 0.2112], ["Si", 0.0, 0.0, 0.2112], ["Si", 0.1667, 0.3333, 0.2112], ["Si", 0.3333, 0.6667, 0.2112], ["Si", 0.3333, 0.1667, 0.2112], ["Si", 0.5, 0.5, 0.2112], ["Si", 0.6667, 0.8333, 0.2112], ["Si", 0.5, 1.0, 0.2112], ["Si", 0.6667, 0.3333, 0.2112], ["Si", 0.8333, 0.6667, 0.2112], ["Si", 0.8333, 0.1667, 0.2112], ["C", 0.1667, 0.6667, 0.2244], ["C", 0.3333, 0.0, 0.2244], ["C", 0.1667, 0.1667, 0.2244], ["C", 0.3333, 0.5, 0.2244], ["C", 0.5, 0.8333, 0.2244], ["C", 0.5, 0.3333, 0.2244], ["C", 0.6667, 0.6667, 0.2244], ["C", 0.8333, 0.0, 0.2244], ["C", 0.6667, 0.1667, 0.2244], ["C", 0.8333, 0.5, 0.2244], ["C", 0.0, 0.8333, 0.2244], ["C", 0.0, 0.3333, 0.2244], ["H", 0.1667, 0.6667, 0.2468], ["H", 0.3333, 0.0, 0.2468], ["H", 0.1667, 0.1667, 0.2468], ["H", 0.3333, 0.5, 0.2468], ["H", 0.5, 0.8333, 0.2468], ["H", 0.5, 0.3333, 0.2468], ["H", 0.6667, 0.6667, 0.2468], ["H", 0.8333, 0.0, 0.2468], ["H", 0.6667, 0.1667, 0.2468], ["H", 0.8333, 0.5, 0.2468], ["H", 0.0, 0.8333, 0.2468], ["H", 0.0, 0.3333, 0.2468], ["O", 0.2231, 0.2246, 0.8756], ["Si", 0.3106, 0.9595, 0.8347], ["Si", 0.474, 0.9171, 0.6858], ["O", 0.5699, 0.898, 0.7115], ["Sc", 0.5946, 0.8499, 0.7619], ["O", 0.495, 0.3514, 0.8571], ["O", 0.9362, 0.5817, 0.6808], ["O", 0.3334, 0.0353, 0.7447], ["O", 0.3782, 0.5848, 0.6551], ["O", 0.9786, 0.4892, 0.6099], ["O", 0.0731, 0.3158, 0.8287], ["O", 0.1323, 0.6303, 0.923], ["O", 0.4953, 0.4834, 0.9654], ["Sc", 0.0246, 0.2017, 0.7518], ["Sc", 0.0898, 0.762, 0.8883], ["O", 0.9421, 0.347, 0.7383], ["Si", 0.8365, 0.3384, 0.6213], ["O", 0.8825, 0.9088, 0.9284], ["Si", 0.6146, 0.3548, 0.7934], ["Si", 0.8188, 0.5638, 0.7037], ["O", 0.6252, 0.506, 0.7996], ["Si", 0.0518, 0.0244, 0.9331], ["O", 0.1675, 0.98, 0.9222], ["O", 0.3456, 0.6849, 0.6084], ["O", 0.2912, 0.3096, 0.6529], ["O", 0.8657, 0.1436, 0.6992], ["O", 0.153, 0.3491, 0.7766], ["Si", 0.9309, 0.1659, 0.8393], ["O", 0.1644, 0.4236, 0.8934], ["O", 0.8603, 0.6695, 0.7325], ["Sc", 0.306, 0.2672, 0.8388], ["Sc", 0.3824, 0.0507, 0.9291], ["Sc", 0.9467, 0.3785, 0.6892], ["O", 0.056, 0.0293, 0.9675], ["O", 0.1791, 0.5796, 0.8032], ["O", 0.8478, 0.187, 0.9671], ["O", 0.5369, 0.0118, 0.609], ["O", 0.4883, 0.0322, 0.8354], ["O", 0.6725, 0.1416, 0.7354], ["Si", 0.1887, 0.4348, 0.8056], ["Si", 0.3224, 0.1611, 0.7637], ["Sc", 0.6796, 0.0205, 0.6366], ["O", 0.9264, 0.0301, 0.8231], ["O", 0.8124, 0.6808, 0.9643], ["O", 0.8359, 0.0309, 0.7699], ["Si", 0.7793, 0.3169, 0.7418], ["Si", 0.2414, 0.7322, 0.7857], ["Sc", 0.9729, 0.0037, 0.6881], ["O", 0.9043, 0.756, 0.886], ["O", 0.4712, 0.8461, 0.6557], ["O", 0.8354, 0.1922, 0.6077], ["O", 0.15, 0.0844, 0.7689], ["O", 0.6467, 0.2271, 0.873], ["O", 0.6926, 0.6031, 0.6958], ["O", 0.9442, 0.3538, 0.9223], ["O", 0.4761, 0.0474, 0.9661], ["Si", 0.2555, 0.7439, 0.9444], ["Si", 0.8434, 0.9293, 0.7958], ["O", 0.8262, 0.9701, 0.6527], ["O", 0.2456, 0.8766, 0.8641], ["Si", 0.2854, 0.436, 0.6715], ["O", 0.3638, 0.8645, 0.9229], ["O", 0.3661, 0.4349, 0.7], ["O", 0.1512, 0.8228, 0.6093], ["O", 0.6127, 0.6933, 0.7448], ["Si", 0.6417, 0.1747, 0.8404], ["O", 0.1003, 0.9248, 0.7123], ["Si", 0.7002, 0.0726, 0.7073], ["Si", 0.2739, 0.0057, 0.7121], ["Si", 0.7344, 0.6526, 0.8862], ["Sc", 0.5691, 0.6195, 0.8215], ["O", 0.6713, 0.3555, 0.9658], ["O", 0.6115, 0.081, 0.6788], ["O", 0.7037, 0.8576, 0.6103], ["O", 0.7735, 0.1465, 0.8348], ["O", 0.1834, 0.3352, 0.607], ["O", 0.7205, 0.3619, 0.7681], ["Si", 0.3208, 0.3251, 0.62], ["Si", 0.8708, 0.8798, 0.6289], ["O", 0.3753, 0.3044, 0.7442], ["O", 0.7599, 0.3953, 0.7135], ["O", 0.9926, 0.0043, 0.6079], ["O", 0.1304, 0.3434, 0.9663], ["O", 0.006, 0.5509, 0.8778], ["O", 0.3228, 0.6718, 0.9652], ["Si", 0.7566, 0.7736, 0.9442], ["O", 0.9891, 0.4808, 0.9691], ["O", 0.8261, 0.8847, 0.7145], ["O", 0.9705, 0.859, 0.6546], ["O", 0.694, 0.3392, 0.6087], ["O", 0.3407, 0.1639, 0.6972], ["O", 0.8464, 0.7147, 0.6119], ["O", 0.1278, 0.7276, 0.763], ["O", 0.6693, 0.8238, 0.9651], ["Si", 0.576, 0.3243, 0.8819], ["O", 0.3459, 0.4702, 0.8192], ["O", 0.1255, 0.1937, 0.7148], ["O", 0.1814, 0.8139, 0.9658], ["O", 0.6666, 0.8195, 0.8016], ["O", 0.4932, 0.258, 0.9127], ["O", 0.3275, 0.1851, 0.6084], ["O", 0.4696, 0.4698, 0.6091], ["Sc", 0.0299, 0.7134, 0.6418], ["O", 0.0762, 0.1765, 0.9216], ["Si", 0.1058, 0.249, 0.8903], ["Si", 0.98, 0.3368, 0.9542], ["Sc", 0.0453, 0.8497, 0.7564], ["O", 0.8301, 0.3052, 0.6535], ["O", 0.1256, 0.4051, 0.6773], ["Si", 0.0581, 0.4855, 0.9016], ["O", 0.6985, 0.4841, 0.8946], ["O", 0.6648, 0.6619, 0.919], ["O", 0.3995, 0.7766, 0.7728], ["O", 0.2607, 0.0761, 0.8298], ["O", 0.445, 0.2253, 0.7882], ["O", 0.6451, 0.6624, 0.8607], ["O", 0.1911, 0.6858, 0.6536], ["Sc", 0.6101, 0.4439, 0.9376], ["Si", 0.3032, 0.2773, 0.7136], ["O", 0.6709, 0.3065, 0.8202], ["Si", 0.7334, 0.7163, 0.7228], ["Si", 0.3328, 0.6949, 0.6417], ["O", 0.3291, 0.907, 0.6964], ["O", 0.9531, 0.1681, 0.8731], ["O", 0.2562, 0.8494, 0.8087], ["O", 0.911, 0.833, 0.7859]]}, "structure_after_r2scan": {"lattice_angstrom": [[9.228, 5.328, 0.0], [-9.228, 5.328, 0.0], [0.0, 0.0, 47.696]], "sites_fractional": [["Si", 0.9993, 0.5006, 0.5746], ["Si", 0.1651, 0.832, 0.5759], ["Si", 0.0018, 0.0014, 0.5739], ["Si", 0.169, 0.3333, 0.5732], ["Si", 0.3365, 0.6674, 0.5748], ["Si", 0.3336, 0.1648, 0.5738], ["Si", 0.4978, 0.4965, 0.5747], ["Si", 0.6709, 0.8355, 0.5754], ["Si", 0.5062, 0.0011, 0.5758], ["Si", 0.6686, 0.3336, 0.5738], ["Si", 0.8358, 0.6752, 0.5763], ["Si", 0.8338, 0.1669, 0.5719], ["C", 0.1676, 0.6656, 0.5624], ["C", 0.3354, 0.9983, 0.5629], ["C", 0.1674, 0.1661, 0.5605], ["C", 0.3348, 0.5013, 0.5609], ["C", 0.5031, 0.8335, 0.562], ["C", 0.502, 0.3326, 0.5612], ["C", 0.6657, 0.6659, 0.5629], ["C", 0.8344, 0.0009, 0.5608], ["C", 0.6678, 0.1679, 0.5602], ["C", 0.8348, 0.5056, 0.5623], ["C", 0.0012, 0.8349, 0.5611], ["C", 0.0021, 0.3353, 0.5614], ["Si", 0.1665, 0.6661, 0.5223], ["Si", 0.3336, 0.9994, 0.5226], ["Si", 0.1664, 0.166, 0.5215], ["Si", 0.3338, 0.5006, 0.5217], ["Si", 0.5009, 0.8333, 0.5223], ["Si", 0.5006, 0.3331, 0.5218], ["Si", 0.6663, 0.6663, 0.5224], ["Si", 0.8331, 0.9998, 0.5215], ["Si", 0.666, 0.1664, 0.5214], ["Si", 0.8338, 0.502, 0.5222], ["Si", 0.0002, 0.8333, 0.522], ["Si", 0.0008, 0.3341, 0.5216], ["C", 0.1667, 0.5, 0.5087], ["C", 0.3333, 0.8333, 0.5087], ["C", 0.1667, 1.0, 0.5087], ["C", 0.3333, 0.3333, 0.5087], ["C", 0.5, 0.6667, 0.5087], ["C", 0.5, 0.1667, 0.5087], ["C", 0.6667, 0.5, 0.5087], ["C", 0.8333, 0.8333, 0.5087], ["C", 0.6667, 1.0, 0.5087], ["C", 0.8333, 0.3333, 0.5087], ["C", 0.0, 0.6667, 0.5087], ["C", 0.0, 0.1667, 0.5087], ["Si", 0.1667, 0.5, 0.469], ["Si", 0.3333, 0.8333, 0.469], ["Si", 0.1667, 1.0, 0.469], ["Si", 0.3333, 0.3333, 0.469], ["Si", 0.5, 0.6667, 0.469], ["Si", 0.5, 0.1667, 0.469], ["Si", 0.6667, 0.5, 0.469], ["Si", 0.8333, 0.8333, 0.469], ["Si", 0.6667, 1.0, 0.469], ["Si", 0.8333, 0.3333, 0.469], ["Si", 0.0, 0.6667, 0.469], ["Si", 0.0, 0.1667, 0.469], ["C", 0.1667, 0.6667, 0.4558], ["C", 0.3333, 0.0, 0.4558], ["C", 0.1667, 0.1667, 0.4558], ["C", 0.3333, 0.5, 0.4558], ["C", 0.5, 0.8333, 0.4558], ["C", 0.5, 0.3333, 0.4558], ["C", 0.6667, 0.6667, 0.4558], ["C", 0.8333, 0.0, 0.4558], ["C", 0.6667, 0.1667, 0.4558], ["C", 0.8333, 0.5, 0.4558], ["C", 0.0, 0.8333, 0.4558], ["C", 0.0, 0.3333, 0.4558], ["Si", 0.1667, 0.6667, 0.4162], ["Si", 0.3333, 0.0, 0.4162], ["Si", 0.1667, 0.1667, 0.4162], ["Si", 0.3333, 0.5, 0.4162], ["Si", 0.5, 0.8333, 0.4162], ["Si", 0.5, 0.3333, 0.4162], ["Si", 0.6667, 0.6667, 0.4162], ["Si", 0.8333, 0.0, 0.4162], ["Si", 0.6667, 0.1667, 0.4162], ["Si", 0.8333, 0.5, 0.4162], ["Si", 0.0, 0.8333, 0.4162], ["Si", 0.0, 0.3333, 0.4162], ["C", 1.0, 0.5, 0.4031], ["C", 0.1667, 0.8333, 0.4031], ["C", 0.0, 0.0, 0.4031], ["C", 0.1667, 0.3333, 0.4031], ["C", 0.3333, 0.6667, 0.4031], ["C", 0.3333, 0.1667, 0.4031], ["C", 0.5, 0.5, 0.4031], ["C", 0.6667, 0.8333, 0.4031], ["C", 0.5, 1.0, 0.4031], ["C", 0.6667, 0.3333, 0.4031], ["C", 0.8333, 0.6667, 0.4031], ["C", 0.8333, 0.1667, 0.4031], ["Si", 1.0, 0.5, 0.3634], ["Si", 0.1667, 0.8333, 0.3634], ["Si", 0.0, 0.0, 0.3634], ["Si", 0.1667, 0.3333, 0.3634], ["Si", 0.3333, 0.6667, 0.3634], ["Si", 0.3333, 0.1667, 0.3634], ["Si", 0.5, 0.5, 0.3634], ["Si", 0.6667, 0.8333, 0.3634], ["Si", 0.5, 1.0, 0.3634], ["Si", 0.6667, 0.3333, 0.3634], ["Si", 0.8333, 0.6667, 0.3634], ["Si", 0.8333, 0.1667, 0.3634], ["C", 0.1667, 0.6667, 0.3502], ["C", 0.3333, 0.0, 0.3502], ["C", 0.1667, 0.1667, 0.3502], ["C", 0.3333, 0.5, 0.3502], ["C", 0.5, 0.8333, 0.3502], ["C", 0.5, 0.3333, 0.3502], ["C", 0.6667, 0.6667, 0.3502], ["C", 0.8333, 0.0, 0.3502], ["C", 0.6667, 0.1667, 0.3502], ["C", 0.8333, 0.5, 0.3502], ["C", 0.0, 0.8333, 0.3502], ["C", 0.0, 0.3333, 0.3502], ["H", 0.1667, 0.6667, 0.3277], ["H", 0.3333, 0.0, 0.3277], ["H", 0.1667, 0.1667, 0.3277], ["H", 0.3333, 0.5, 0.3277], ["H", 0.5, 0.8333, 0.3277], ["H", 0.5, 0.3333, 0.3277], ["H", 0.6667, 0.6667, 0.3277], ["H", 0.8333, 0.0, 0.3277], ["H", 0.6667, 0.1667, 0.3277], ["H", 0.8333, 0.5, 0.3277], ["H", 0.0, 0.8333, 0.3277], ["H", 0.0, 0.3333, 0.3277], ["Si", 0.996, 0.4963, 0.0021], ["Si", 0.1646, 0.8232, 0.9992], ["Si", 0.0078, 0.001, 0.9998], ["Si", 0.1606, 0.3368, 0.0], ["Si", 0.3319, 0.6653, 0.9998], ["Si", 0.3317, 0.1654, 0.0073], ["Si", 0.4953, 0.4952, 0.9986], ["Si", 0.6646, 0.8301, 0.9988], ["Si", 0.4963, 0.0094, 0.9977], ["Si", 0.6682, 0.3345, 0.9987], ["Si", 0.828, 0.6666, 0.9992], ["Si", 0.8318, 0.1652, 0.0009], ["C", 0.1654, 0.6624, 0.014], ["C", 0.3262, 0.9949, 0.0135], ["C", 0.1669, 0.1715, 0.0135], ["C", 0.3319, 0.499, 0.0124], ["C", 0.4997, 0.8378, 0.0108], ["C", 0.5, 0.3316, 0.0133], ["C", 0.6616, 0.6635, 0.0129], ["C", 0.8349, 0.9973, 0.0117], ["C", 0.6655, 0.1671, 0.0126], ["C", 0.8312, 0.5024, 0.0129], ["C", 0.9998, 0.8301, 0.012], ["C", 0.996, 0.3306, 0.0153], ["Si", 0.1662, 0.6657, 0.053], ["Si", 0.3319, 0.9982, 0.0534], ["Si", 0.1663, 0.168, 0.0536], ["Si", 0.333, 0.5001, 0.0523], ["Si", 0.5005, 0.8348, 0.0517], ["Si", 0.5007, 0.3336, 0.0533], ["Si", 0.6654, 0.666, 0.0524], ["Si", 0.8334, 0.9989, 0.0522], ["Si", 0.6666, 0.1667, 0.0523], ["Si", 0.8328, 0.5005, 0.0525], ["Si", 0.9995, 0.8318, 0.0522], ["Si", 0.9995, 0.3331, 0.0536], ["C", 0.1667, 0.5, 0.0659], ["C", 0.3333, 0.8333, 0.0659], ["C", 0.1667, 1.0, 0.0659], ["C", 0.3333, 0.3333, 0.0659], ["C", 0.5, 0.6667, 0.0659], ["C", 0.5, 0.1667, 0.0659], ["C", 0.6667, 0.5, 0.0659], ["C", 0.8333, 0.8333, 0.0659], ["C", 0.6667, 1.0, 0.0659], ["C", 0.8333, 0.3333, 0.0659], ["C", 0.0, 0.6667, 0.0659], ["C", 0.0, 0.1667, 0.0659], ["Si", 0.1667, 0.5, 0.1056], ["Si", 0.3333, 0.8333, 0.1056], ["Si", 0.1667, 1.0, 0.1056], ["Si", 0.3333, 0.3333, 0.1056], ["Si", 0.5, 0.6667, 0.1056], ["Si", 0.5, 0.1667, 0.1056], ["Si", 0.6667, 0.5, 0.1056], ["Si", 0.8333, 0.8333, 0.1056], ["Si", 0.6667, 1.0, 0.1056], ["Si", 0.8333, 0.3333, 0.1056], ["Si", 0.0, 0.6667, 0.1056], ["Si", 0.0, 0.1667, 0.1056], ["C", 0.1667, 0.6667, 0.1188], ["C", 0.3333, 0.0, 0.1188], ["C", 0.1667, 0.1667, 0.1188], ["C", 0.3333, 0.5, 0.1188], ["C", 0.5, 0.8333, 0.1188], ["C", 0.5, 0.3333, 0.1188], ["C", 0.6667, 0.6667, 0.1188], ["C", 0.8333, 0.0, 0.1188], ["C", 0.6667, 0.1667, 0.1188], ["C", 0.8333, 0.5, 0.1188], ["C", 0.0, 0.8333, 0.1188], ["C", 0.0, 0.3333, 0.1188], ["Si", 0.1667, 0.6667, 0.1584], ["Si", 0.3333, 0.0, 0.1584], ["Si", 0.1667, 0.1667, 0.1584], ["Si", 0.3333, 0.5, 0.1584], ["Si", 0.5, 0.8333, 0.1584], ["Si", 0.5, 0.3333, 0.1584], ["Si", 0.6667, 0.6667, 0.1584], ["Si", 0.8333, 0.0, 0.1584], ["Si", 0.6667, 0.1667, 0.1584], ["Si", 0.8333, 0.5, 0.1584], ["Si", 0.0, 0.8333, 0.1584], ["Si", 0.0, 0.3333, 0.1584], ["C", 1.0, 0.5, 0.1715], ["C", 0.1667, 0.8333, 0.1715], ["C", 0.0, 0.0, 0.1715], ["C", 0.1667, 0.3333, 0.1715], ["C", 0.3333, 0.6667, 0.1715], ["C", 0.3333, 0.1667, 0.1715], ["C", 0.5, 0.5, 0.1715], ["C", 0.6667, 0.8333, 0.1715], ["C", 0.5, 1.0, 0.1715], ["C", 0.6667, 0.3333, 0.1715], ["C", 0.8333, 0.6667, 0.1715], ["C", 0.8333, 0.1667, 0.1715], ["Si", 1.0, 0.5, 0.2112], ["Si", 0.1667, 0.8333, 0.2112], ["Si", 0.0, 0.0, 0.2112], ["Si", 0.1667, 0.3333, 0.2112], ["Si", 0.3333, 0.6667, 0.2112], ["Si", 0.3333, 0.1667, 0.2112], ["Si", 0.5, 0.5, 0.2112], ["Si", 0.6667, 0.8333, 0.2112], ["Si", 0.5, 1.0, 0.2112], ["Si", 0.6667, 0.3333, 0.2112], ["Si", 0.8333, 0.6667, 0.2112], ["Si", 0.8333, 0.1667, 0.2112], ["C", 0.1667, 0.6667, 0.2244], ["C", 0.3333, 0.0, 0.2244], ["C", 0.1667, 0.1667, 0.2244], ["C", 0.3333, 0.5, 0.2244], ["C", 0.5, 0.8333, 0.2244], ["C", 0.5, 0.3333, 0.2244], ["C", 0.6667, 0.6667, 0.2244], ["C", 0.8333, 0.0, 0.2244], ["C", 0.6667, 0.1667, 0.2244], ["C", 0.8333, 0.5, 0.2244], ["C", 0.0, 0.8333, 0.2244], ["C", 0.0, 0.3333, 0.2244], ["H", 0.1667, 0.6667, 0.2468], ["H", 0.3333, 0.0, 0.2468], ["H", 0.1667, 0.1667, 0.2468], ["H", 0.3333, 0.5, 0.2468], ["H", 0.5, 0.8333, 0.2468], ["H", 0.5, 0.3333, 0.2468], ["H", 0.6667, 0.6667, 0.2468], ["H", 0.8333, 0.0, 0.2468], ["H", 0.6667, 0.1667, 0.2468], ["H", 0.8333, 0.5, 0.2468], ["H", 0.0, 0.8333, 0.2468], ["H", 0.0, 0.3333, 0.2468], ["O", 0.2273, 0.1988, 0.8756], ["Si", 0.317, 0.9263, 0.8363], ["Si", 0.4586, 0.8973, 0.6845], ["O", 0.5432, 0.8759, 0.7124], ["Sc", 0.5644, 0.7952, 0.7623], ["O", 0.4928, 0.3435, 0.8548], ["O", 0.9161, 0.5496, 0.6781], ["O", 0.3502, 0.0089, 0.7381], ["O", 0.366, 0.5665, 0.6587], ["O", 0.971, 0.4775, 0.6101], ["O", 0.0719, 0.2592, 0.8289], ["O", 0.1427, 0.6135, 0.9223], ["O", 0.4919, 0.4765, 0.9651], ["Sc", 0.9659, 0.1686, 0.7483], ["Sc", 0.0899, 0.7463, 0.889], ["O", 0.9327, 0.3392, 0.7343], ["Si", 0.8281, 0.3244, 0.621], ["O", 0.8836, 0.8986, 0.928], ["Si", 0.6154, 0.3224, 0.7925], ["Si", 0.7959, 0.5323, 0.7005], ["O", 0.6071, 0.4635, 0.7992], ["Si", 0.0535, 0.0095, 0.9333], ["O", 0.1644, 0.9593, 0.922], ["O", 0.3462, 0.668, 0.6089], ["O", 0.3014, 0.3024, 0.653], ["O", 0.8449, 0.1128, 0.7015], ["O", 0.1089, 0.2867, 0.7753], ["Si", 0.9219, 0.1196, 0.8405], ["O", 0.159, 0.3972, 0.8904], ["O", 0.8379, 0.6337, 0.7296], ["Sc", 0.295, 0.2302, 0.8376], ["Sc", 0.3822, 0.0366, 0.928], ["Sc", 0.9336, 0.3545, 0.6874], ["O", 0.0602, 0.0189, 0.9675], ["O", 0.151, 0.5202, 0.8035], ["O", 0.8466, 0.1817, 0.9668], ["O", 0.5355, 0.0058, 0.609], ["O", 0.4942, 0.9944, 0.8354], ["O", 0.6668, 0.127, 0.737], ["Si", 0.1673, 0.3788, 0.8038], ["Si", 0.3279, 0.1096, 0.7621], ["Sc", 0.6776, 0.0127, 0.6365], ["O", 0.8966, 0.9789, 0.8232], ["O", 0.8149, 0.6763, 0.9644], ["O", 0.8009, 0.9846, 0.7699], ["Si", 0.7689, 0.3046, 0.7399], ["Si", 0.2194, 0.6819, 0.7891], ["Sc", 0.9546, 0.972, 0.6886], ["O", 0.9034, 0.7387, 0.8859], ["O", 0.4664, 0.8282, 0.6549], ["O", 0.833, 0.183, 0.6068], ["O", 0.1659, 0.0101, 0.7723], ["O", 0.6276, 0.2036, 0.8726], ["O", 0.671, 0.5723, 0.6924], ["O", 0.9497, 0.3411, 0.9218], ["O", 0.473, 0.0447, 0.9658], ["Si", 0.2571, 0.7311, 0.9444], ["Si", 0.8141, 0.8834, 0.7953], ["O", 0.8238, 0.9598, 0.6526], ["O", 0.2581, 0.869, 0.8677], ["Si", 0.2717, 0.4097, 0.6726], ["O", 0.3687, 0.8525, 0.9237], ["O", 0.3289, 0.3974, 0.7032], ["O", 0.148, 0.8143, 0.6092], ["O", 0.5853, 0.6477, 0.7422], ["Si", 0.6385, 0.1463, 0.8411], ["O", 0.0822, 0.8862, 0.7135], ["Si", 0.6785, 0.0481, 0.7088], ["Si", 0.2547, 0.9742, 0.7095], ["Si", 0.7332, 0.6382, 0.886], ["Sc", 0.55, 0.5698, 0.8229], ["O", 0.6688, 0.3493, 0.9651], ["O", 0.5976, 0.0626, 0.6798], ["O", 0.7018, 0.8515, 0.61], ["O", 0.7771, 0.127, 0.8381], ["O", 0.1864, 0.3303, 0.6073], ["O", 0.7365, 0.3594, 0.7681], ["Si", 0.325, 0.3209, 0.6201], ["Si", 0.8672, 0.8694, 0.6285], ["O", 0.3471, 0.2535, 0.7456], ["O", 0.7328, 0.364, 0.711], ["O", 0.9904, 0.9953, 0.6079], ["O", 0.1302, 0.3365, 0.9662], ["O", 0.0114, 0.5381, 0.8776], ["O", 0.3243, 0.6615, 0.9656], ["Si", 0.757, 0.7646, 0.9441], ["O", 0.988, 0.4744, 0.9683], ["O", 0.7982, 0.8481, 0.7127], ["O", 0.9619, 0.8415, 0.6545], ["O", 0.6896, 0.3309, 0.6082], ["O", 0.2975, 0.1309, 0.6957], ["O", 0.8428, 0.706, 0.6111], ["O", 0.1096, 0.6882, 0.7671], ["O", 0.6701, 0.8174, 0.9645], ["Si", 0.5657, 0.3101, 0.8806], ["O", 0.3302, 0.4195, 0.8146], ["O", 0.0909, 0.1521, 0.7183], ["O", 0.1798, 0.8006, 0.9653], ["O", 0.6397, 0.767, 0.8013], ["O", 0.4828, 0.2469, 0.9116], ["O", 0.3297, 0.1811, 0.6079], ["O", 0.4714, 0.4663, 0.6088], ["Sc", 0.025, 0.699, 0.6405], ["O", 0.0868, 0.165, 0.922], ["Si", 0.1082, 0.2234, 0.8897], ["Si", 0.9807, 0.3302, 0.9541], ["Sc", 0.0282, 0.8077, 0.7571], ["O", 0.8105, 0.2734, 0.6525], ["O", 0.1044, 0.3636, 0.6743], ["Si", 0.0641, 0.4691, 0.9006], ["O", 0.6923, 0.4676, 0.8938], ["O", 0.6665, 0.6501, 0.919], ["O", 0.372, 0.722, 0.7743], ["O", 0.2802, 0.0503, 0.8286], ["O", 0.4643, 0.1797, 0.7833], ["O", 0.642, 0.6455, 0.8608], ["O", 0.1796, 0.6597, 0.6522], ["Sc", 0.6003, 0.4311, 0.937], ["Si", 0.2681, 0.238, 0.7163], ["O", 0.6703, 0.2735, 0.8195], ["Si", 0.71, 0.6794, 0.7206], ["Si", 0.3267, 0.6742, 0.6421], ["O", 0.3065, 0.8844, 0.6896], ["O", 0.9535, 0.1232, 0.8739], ["O", 0.248, 0.7916, 0.815], ["O", 0.8837, 0.7927, 0.7838]]}, "definitions": "The barrier for holes is the channel's valence edge less the insulator's, and that for electrons is the insulator's conduction edge less the channel's. By our own rule, the glass's valence edge passes over one filled level for every 20 anions, which in oxides usually puts it 0.2 to 0.7 eV under the highest, and with nitrogen can put it further. Its conduction edge passes over up to as many empty levels that are spread over fewer than ten atoms.", "run_times": ["r²SCAN and HSE06 on the channel's crystal (8 atoms): 8 s on 16 vCPUs (Intel Xeon).", "melt, quench and vibrations of the glass with PET-MAD, 6 runs (114 atoms): 978 to 2,525 s each on 4 vCPUs (AMD EPYC, Intel Xeon).", "r²SCAN relaxation of the glass in the DFT code, 6 runs (114 atoms): 125 to 663 s each on 16 vCPUs (AMD EPYC, Intel Xeon).", "levels of the glass in the DFT code, once with HSE06 and twice with dielectric-dependent PBE0, 6 runs (114 atoms): 268 to 544 s each on 16 vCPUs (AMD EPYC, Intel Xeon).", "melt and quench of the insulator on the channel with PET-MAD, 10 runs (294 atoms): 718 to 2,287 s each on 16 vCPUs (AMD EPYC, Intel Xeon).", "r²SCAN relaxation of the stack in the DFT code, 10 runs (390 atoms): 190 to 456 s each on 16 vCPUs (AMD EPYC, Intel Xeon)."]}